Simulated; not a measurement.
{"formula": "Ba2CrNbS6", "space_group": "C2/m", "property": "barrier to an ion's migration", "of": {"ion": "S", "charge": -2, "mechanism": "vacancy", "path": "the easiest that leads in all three directions"}, "method": {"name": "r²SCAN in a supercell, on paths from nudged elastic bands in the learned potential PET-OMat", "program": "The DFT code, with UPET 0.3.1 and ASE 3.30 for the paths", "known_error": "For doubly charged ions in magnets we have compared only two barriers with measurements, and r²SCAN+U was within the measured range for Co in CoO, and 0.4 eV above it for Ni in NiO, where half of that came from a saddle that ended in a higher electronic state."}, "notes": ["The barrier is the least energy, above the lowest form of one isolated vacancy, at which the hops that were found join into one network in three directions. The energy to make the vacancy, its binding to other defects, and zero-point motion are left out.", "The supercell has 120 atoms and repeats every 11.8 Å, with the crystal's lattice held. The vacancy is made by removing S²⁻, against a uniform background charge, so no polaron goes with it.", "The potential's own figures come from structures that the learned potential PET-OMat relaxed and DFT didn't. The potential was trained on PBE, and has no notion of charge.", "PET-OMat takes no spins as input, and learned mostly from parallel ones.", "An element's sites are numbered in the order in which the structure lists them.", "The search follows a limited number of forms and hops, and can miss a lower path.", "Fixed settings of the search for hops, unless a run says otherwise: BFGS relaxes the defect's forms to 0.015 eV/Å or for 150 steps, whichever comes first. Each hop is first relaxed halfway along, in up to 5 of the roomiest ways past the atoms in between. Only hops that may bear on a barrier, and a few more, get a band, by one of those ways. Another way gets one only if its middle lies below that band's top, so a lower way can be missed. A band starts with 5 to 9 images between its ends, and has springs of 1 eV/Å² and the improved tangent. FIRE moves it to 0.3 eV/Å or for 25 steps, and then, with its top image climbing and looser limits for the others, to 0.04 eV/Å or for 80 steps. A band that passes a resting place is split there. A top image that hasn't settled is then moved on its own, by BFGS. A hop is given up if its ends relax to other places, if over 0.12 eV/Å is left on its top image, or if an atom jumps over 2.2 Å between images. In a larger cell BFGS relaxes each form and saddle to 0.01 eV/Å or for 110 steps, with a saddle kept from moving along its unstable mode, or along its band if none is found. It counts as lost there if its fastest atom's distance to one of its 4 nearest neighbours changes by over 0.3 Å. Any band still running 120 minutes into the search is stopped, and so is any relaxation at 180 minutes.", "Fixed settings of the denser bands in PET-OMat: up to 12 hops that still have no saddle, and may decide the easiest path or the barrier that was asked for, get such bands from two starts, and keep the lower. Those have 7 to 35 images between their ends, whatever number the run has set, and springs of 5 eV/Å². FIRE moves them whole for up to 250 steps, and only then do their top images climb, by BFGS. They are given up 220 minutes into the search, and in this potential the search's other two limits on time are 180 minutes longer than usual.", "Fixed settings of DFT's correction of a hop: it takes up to 10 quasi-Newton steps, which start from the potential's force constants and move no atom over 0.2 Å. They end once the next is predicted to change the energy by under 0.02 eV, or 0.06 after the last that is allowed, and that change is added. A saddle whose first forces reach 0.15 eV/Å (rms) is also tested by a step off it, if any step is left.", "The remaining notes are on the crystal's structure and ground state.", "r²SCAN can choose the wrong magnetic order, or give one to a crystal that really has none."], "caution": "Some of these results are doubtful; see the notes after them.", "values": {"barrier_in_all_three_directions_eV": 0.89, "hops_calculated_in_DFT": [{"between": "S4 and S2", "length_Å": 3.34, "saddle_above_the_lowest_form_eV": 0.68}, {"between": "S4 and S4", "length_Å": 3.61, "direction": "in the ac plane", "saddle_above_the_lowest_form_eV": 0.76}, {"between": "S3 and S1", "length_Å": 3.43, "saddle_above_the_lowest_form_eV": 0.79}, {"between": "S4 and S2", "length_Å": 3.59, "direction": "along ⟨011⟩", "saddle_above_the_lowest_form_eV": 0.85}, {"between": "S1 and S4", "length_Å": 3.43, "saddle_above_the_lowest_form_eV": 0.89}, {"between": "S3 and S4", "length_Å": 3.46, "direction": "along [1 0 −2]", "saddle_above_the_lowest_form_eV": 0.92}, {"between": "S3 and S2", "length_Å": 3.41, "saddle_above_the_lowest_form_eV": 1.0}], "energy_above_the_lowest_form_eV": {"S3": 0.0, "S1": 0.01, "S4": 0.24, "S2": 0.38}, "neighbours_of_the_moving_ion": {"at_the_limiting_saddle": "1 Cr at 2.20 Å and 2 Ba at 3.05 to 3.12 Å", "nearest_other_atom_there": "S at 3.18 Å", "nearest_Cr_there_had_they_not_moved": "2.08 Å", "nearest_Cr_when_it_is_on_its_lattice_site": "1 at 2.39 Å"}, "by_the_learned_potential_alone": {"barrier_in_all_three_directions_without_size_correction_eV": 0.68, "energies_along_the_limiting_hop_without_size_correction_eV": [0.04, 0.19, 0.56, 0.68, 0.56, 0.31, 0.22], "limiting_hop_bows_by_Å": 0.4}}, "structure": {"cell": {"a": 11.84, "b": 6.819, "c": 12.382, "beta": 112.58}, "sites": [["Ba", "4i", 0.1276, 0, 0.3667], ["Ba", "4i", 0.2868, 0, 0.8772], ["Cr", "4i", 0.4266, 0, 0.2432], ["Nb", "2a", 0, 0, 0], ["Nb", "2d", 0, 0.5, 0.5], ["S", "4i", 0.222, 0, 0.1001], ["S", "4i", 0.3671, 0, 0.6106], ["S", "8j", 0.0147, 0.2516, 0.8652], ["S", "8j", 0.1226, 0.257, 0.6425]], "relaxed_in": "r²SCAN", "starting_structure": "a calculated one from the Alexandria database"}, "ground_state": {"method": "r²SCAN", "program": "dft", "energy_above_hull_meV_per_atom": 24, "magnetic_order": "antiferromagnetic"}, "notes_on_the_results": {"notes": ["As the potential relaxes it in this supercell, without DFT, the vacancy is lowest at S3. It is 0.04 eV higher at S1, 0.22 eV higher at S4 and 0.28 eV higher at S2.", "The path also needs 2 other kinds of hop, with lower saddles, which this calculation left to the potential.", "The barrier isn't corrected for the strain between the defect and its periodic copies, which is often worth 0.1 eV. The potential's correction, from a cell of 240 atoms (18.7 Å), wasn't applied, since its energies shift there against each other by up to 0.14 eV, which for an anion's vacancy may come from a change of its charge in the potential, and not from strain. With the larger cell's energies, the potential's own barrier would go from 0.68 to 0.61 eV. No elastic band was run there, and its forms and saddles were only relaxed again, so one of them may have turned into another.", "The supercell's net moment is 0.0 μB with the vacancy at rest, and 0.0 at the saddle. Each was started from one pattern of spins, and other states of the spins or orbitals, which weren't searched, could shift the barrier.", "On the potential's vacancy and saddle, r²SCAN found forces of 0.12 eV/Å (rms). Relaxing them in r²SCAN moved atoms by up to 0.16 Å. That took 2 steps for the vacancy and 3 steps for the saddle.", "Of 27 candidate hops, the potential has a finished band for 12. With no correction for the cell's size, it has the limiting hop's top at 0.68 eV. The lowest hops that this calculation left to the potential are one from S3 to S1, of 3.45 Å, with its top at 0.38 eV; one from S4 to S4, of 3.31 Å along b, at 0.44 eV; one from S3 to S1, of 3.46 Å, at 0.45 eV. Those with no finished band include one from S3 to S3, of 3.49 Å in the ac plane, whose roughly relaxed middle lies at 0.53 eV.", "The easiest path, which crosses the crystal along b, takes 0.70 eV, by a calculation that rests partly on structures which only the potential relaxed.", "In the supercell the potential has 0.50 eV for the saddle that limits its own easiest path, and on the same structures, with no atom moved, a second potential, MACE-MPA-0, has 0.38 eV.", "The remaining notes are on the crystal's structure and ground state.", "The crystal's relaxation began in space group R-3m with 20 atoms in the primitive cell, and didn't keep that symmetry.", "Without a U, the gap in r²SCAN of a compound with moments on an open d shell can be several times too narrow."]}, "run_times": {"this_property": ["The learned potential PET-OMat, relaxations and nudged elastic bands for a vacancy's hops, then single points of the smaller cell in MACE-MPA-0 (119 atoms, at least 12 paths, minima and saddles relaxed again with 239 atoms): 9.2 min on 16 vCPUs (AMD EPYC).", "The learned potential PET-OMat, finite-difference Hessian to precondition DFT's steps, 11 runs (119 atoms): 62 s to 2.3 min each on 4 vCPUs, summing to 19 min.", "r²SCAN single point, 36 runs (119 atoms, 2 k-points, spin-polarised, charged cell): 27 s to 2.9 min each on 16 vCPUs, summing to 34 min.", "Together these used 13 vCPU-hours."]}}